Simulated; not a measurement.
{"formula": "GeO", "space_group": "P2_12_12_1", "property": "Raman spectrum", "method": {"name": "harmonic modes at Γ, from force constants, Born charges and Raman tensors by perturbation theory in r²SCAN, with Placzek's formula for a powder's areas at 532 nm and 300 K, off resonance", "program": "The DFT code, with our own scripts for the modes, their symmetries and their areas", "known_error": "In our tests on 40 insulators, half of 110 measured Raman lines were met within 1.4%, and nine in ten within 7%; the line of largest area was the one that is measured strongest in 8 of 10 crystals (whose spectra we took from memory), and no efficiency was set against a measured one."}, "notes": ["Strongest means of largest area. Widths aren't calculated, and a narrow line may stand taller.", "Only a few kinds of bond are examined in naming a mode's motion, so it may also stretch others.", "Polar modes are given at their transverse frequencies, with only the Raman area that is scattered within about 15 cm⁻¹ of those. Their longitudinal and oblique waves scatter at other frequencies, and are left out of the lines, the total and the shares.", "Stability away from Γ wasn't calculated.", "The remaining notes are on the crystal's structure and ground state.", "The gap in r²SCAN is typically 20 to 30% too narrow, by our tests."], "caution": "Some of these results are doubtful; see the notes after them.", "values": {"lines_allowed_by_symmetry": 45, "strongest_line_cm-1": 254, "strongest_line_percent_of_area": 24, "strongest_line_efficiency_1e-9_per_cm_per_sr": 4100, "total_efficiency_1e-9_per_cm_per_sr": 17000, "lines": [{"frequency_cm-1": 37, "symmetry": "B1", "area_percent_of_strongest": null, "kinetic_energy_and_motion": "Ge 83%, O 17%"}, {"frequency_cm-1": 48, "symmetry": "A", "area_percent_of_strongest": null, "kinetic_energy_and_motion": "Ge 87%"}, {"frequency_cm-1": 87, "symmetry": "A", "area_percent_of_strongest": 33, "kinetic_energy_and_motion": "Ge 85%"}, {"frequency_cm-1": 94, "symmetry": "B2", "area_percent_of_strongest": "<1", "kinetic_energy_and_motion": "Ge 85%"}, {"frequency_cm-1": 98, "symmetry": "B3", "area_percent_of_strongest": 4, "kinetic_energy_and_motion": "Ge 84%, O 16%"}, {"frequency_cm-1": 116, "symmetry": "B1", "area_percent_of_strongest": 14, "kinetic_energy_and_motion": "Ge 87%"}, {"frequency_cm-1": 118, "symmetry": "A", "area_percent_of_strongest": 2, "kinetic_energy_and_motion": "O 54%, Ge 46%"}, {"frequency_cm-1": 128, "symmetry": "B2", "area_percent_of_strongest": "<1", "kinetic_energy_and_motion": "Ge 81%, O 19%"}, {"frequency_cm-1": 128, "symmetry": "B3", "area_percent_of_strongest": 1, "kinetic_energy_and_motion": "Ge 74%, O 26%"}, {"frequency_cm-1": 139, "symmetry": "A", "area_percent_of_strongest": 85, "kinetic_energy_and_motion": "Ge 68%, O 32%"}, {"frequency_cm-1": 142, "symmetry": "B2", "area_percent_of_strongest": "<1", "kinetic_energy_and_motion": "Ge 64%, O 36%"}, {"frequency_cm-1": 155, "symmetry": "B1", "area_percent_of_strongest": 76, "kinetic_energy_and_motion": "Ge 92%"}, {"frequency_cm-1": 156, "symmetry": "B3", "area_percent_of_strongest": 5, "kinetic_energy_and_motion": "Ge 94%"}, {"frequency_cm-1": 170, "symmetry": "B3", "area_percent_of_strongest": "<1", "kinetic_energy_and_motion": "Ge 74%, O 26%"}, {"frequency_cm-1": 180, "symmetry": "A", "area_percent_of_strongest": 19, "kinetic_energy_and_motion": "Ge 68%, O 32%"}, {"frequency_cm-1": 198, "symmetry": "B2", "area_percent_of_strongest": "<1", "kinetic_energy_and_motion": "Ge 64%, O 36%"}, {"frequency_cm-1": 200, "symmetry": "B1", "area_percent_of_strongest": 4, "kinetic_energy_and_motion": "Ge 87%"}, {"frequency_cm-1": 205, "symmetry": "A", "area_percent_of_strongest": 9, "kinetic_energy_and_motion": "Ge 81%, O 19%"}, {"frequency_cm-1": 230, "symmetry": "B2", "area_percent_of_strongest": "<1", "kinetic_energy_and_motion": "Ge 79%, O 21%"}, {"frequency_cm-1": 243, "symmetry": "B3", "area_percent_of_strongest": "<1", "kinetic_energy_and_motion": "Ge 87%"}, {"frequency_cm-1": 254, "symmetry": "A", "area_percent_of_strongest": 100, "kinetic_energy_and_motion": "Ge 82%, O 18%"}, {"frequency_cm-1": 267, "symmetry": "B1", "area_percent_of_strongest": 13, "kinetic_energy_and_motion": "Ge 85%"}, {"frequency_cm-1": 268, "symmetry": "B2", "area_percent_of_strongest": 5, "kinetic_energy_and_motion": "Ge 79%, O 21%"}, {"frequency_cm-1": 276, "symmetry": "B3", "area_percent_of_strongest": "<1", "kinetic_energy_and_motion": "O 70%, Ge 30%"}, {"frequency_cm-1": 302, "symmetry": "B1", "area_percent_of_strongest": "<1", "kinetic_energy_and_motion": "O 81%, Ge 19%"}, {"frequency_cm-1": 314, "symmetry": "A", "area_percent_of_strongest": 5, "kinetic_energy_and_motion": "O 60%, Ge 40%"}, {"frequency_cm-1": 339, "symmetry": "B3", "area_percent_of_strongest": 1, "kinetic_energy_and_motion": "O 64%, Ge 36%"}, {"frequency_cm-1": 339, "symmetry": "B2", "area_percent_of_strongest": "<1", "kinetic_energy_and_motion": "O 81%, Ge 19%"}, {"frequency_cm-1": 373, "symmetry": "B1", "area_percent_of_strongest": 4, "kinetic_energy_and_motion": "O 72%, Ge 28%"}, {"frequency_cm-1": 389, "symmetry": "B3", "area_percent_of_strongest": "<1", "kinetic_energy_and_motion": "O 90%; stretches Ge–O"}, {"frequency_cm-1": 389, "symmetry": "B1", "area_percent_of_strongest": "<1", "kinetic_energy_and_motion": "O 88%; stretches Ge–O"}, {"frequency_cm-1": 403, "symmetry": "B2", "area_percent_of_strongest": "<1", "kinetic_energy_and_motion": "O 87%; stretches Ge–O"}, {"frequency_cm-1": 405, "symmetry": "B1", "area_percent_of_strongest": "<1", "kinetic_energy_and_motion": "O 89%; stretches Ge–O"}, {"frequency_cm-1": 410, "symmetry": "A", "area_percent_of_strongest": 6, "kinetic_energy_and_motion": "O 78%, Ge 22%; stretches Ge–O"}, {"frequency_cm-1": 430, "symmetry": "A", "area_percent_of_strongest": 14, "kinetic_energy_and_motion": "O 90%; stretches Ge–O"}, {"frequency_cm-1": 443, "symmetry": "B2", "area_percent_of_strongest": "<1", "kinetic_energy_and_motion": "O 84%, Ge 16%; stretches Ge–O"}, {"frequency_cm-1": 465, "symmetry": "B3", "area_percent_of_strongest": "<1", "kinetic_energy_and_motion": "O 89%; stretches Ge–O"}, {"frequency_cm-1": 498, "symmetry": "B1", "area_percent_of_strongest": "<1", "kinetic_energy_and_motion": "O 90%; stretches Ge–O"}, {"frequency_cm-1": 500, "symmetry": "A", "area_percent_of_strongest": 3, "kinetic_energy_and_motion": "O 92%; stretches Ge–O"}, {"frequency_cm-1": 537, "symmetry": "B2", "area_percent_of_strongest": "<1", "kinetic_energy_and_motion": "O 87%; stretches Ge–O"}, {"frequency_cm-1": 556, "symmetry": "B3", "area_percent_of_strongest": "<1", "kinetic_energy_and_motion": "O 85%; stretches Ge–O"}, {"frequency_cm-1": 576, "symmetry": "A", "area_percent_of_strongest": "<1", "kinetic_energy_and_motion": "O 97%; stretches Ge–O"}, {"frequency_cm-1": 620, "symmetry": "B2", "area_percent_of_strongest": "<1", "kinetic_energy_and_motion": "O 96%; stretches Ge–O"}, {"frequency_cm-1": 625, "symmetry": "B3", "area_percent_of_strongest": "<1", "kinetic_energy_and_motion": "O 96%; stretches Ge–O"}, {"frequency_cm-1": 661, "symmetry": "B1", "area_percent_of_strongest": 3, "kinetic_energy_and_motion": "O 96%; stretches Ge–O"}], "optical_modes_by_where_symmetry_allows_them": {"Raman": "12A", "Raman and infrared": "11B1 + 11B2 + 11B3"}, "mean_electronic_permittivity": 6.38}, "structure": {"cell": {"a": 4.622, "b": 5.033, "c": 10.605}, "sites": [["Ge", "4a", 0.1152, 0.0017, 0.4859], ["Ge", "4a", 0.2163, 0.7164, 0.7533], ["O", "4a", 0.013, 0.5307, 0.1889], ["O", "4a", 0.2127, 0.6589, 0.9364]], "relaxed_in": "r²SCAN", "starting_structure": "a calculated one from the Alexandria database"}, "ground_state": {"method": "r²SCAN", "program": "dft", "energy_above_hull_meV_per_atom": 190, "magnetic_order": "none"}, "notes_on_the_results": {"notes": ["Its lines under 50 cm⁻¹ aren't counted among the strongest, in the shares or in the efficiencies. They lie close to the laser's own line, and their areas go nearly as the inverse square of an unsure frequency. As calculated, and in percent of the strongest line above 50 cm⁻¹, those areas are 24 at 37 and 11 at 48 cm⁻¹.", "The line at 139 cm⁻¹ is 85% as strong as the strongest, so a small error could make them change places.", "In the vibration at 254 cm⁻¹, with the largest move of an atom taken as 0.1 Å, the first-order changes of length include −0.05 to +0.12 Å for Ge–O (1.89 to 1.97 Å long, and changing most at 1.97).", "For the three strongest lines above 50 cm⁻¹, the sites with at least 15% of the kinetic energy are: Ge2 (61%), Ge1 (21%) and O1 (15%) in the A line at 254 cm⁻¹; Ge1 (46%), Ge2 (22%) and O1 (19%) in the A line at 139 cm⁻¹; Ge2 (71%) and Ge1 (21%) in the B1 line at 155 cm⁻¹. An element's sites are numbered in the structure's order.", "With a least direct gap of only 1.24 eV in r²SCAN, the Raman strengths are rough, and in our test a gap of 1.2 eV gave ZnO the wrong strongest line. They grow fast as a gap narrows, so any error in the gap shows in them, and a laser of 2.33 eV that is near the real gap, or above it, gives other strengths, by resonance.", "The remaining notes are on the crystal's structure and ground state.", "Another structure of this formula, one built by analogy with a form of PbO, in space group Pca2_1, whose strongest bonds, judged by their lengths, form layers, lies 47 meV per atom below the crystal."]}, "run_times": {"this_property": ["r²SCAN DFPT Γ-point phonons, permittivity and Born charges with their ground state (16 atoms, 100 k-points, further k-points of its own for the field's response): 11 min on 4 vCPUs (Intel Xeon Platinum 8488C).", "r²SCAN DFPT Raman tensors and χ⁽²⁾ with their ground state (16 atoms, 75 k-points, 288-point k-mesh for the density and further k-points of its own for the field's response): 24 min on 16 vCPUs (Intel Xeon).", "Together these used 7.1 vCPU-hours."]}}